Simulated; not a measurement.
{"formula": "AuSn2", "space_group": "Pbca", "property": "surface energy and work function", "of": {"face": "(1 0 0)", "termination": "Au, with Sn at 0.82 Å beneath it as cut"}, "method": {"name": "r²SCAN on a slab", "program": "dft", "known_error": "In our r²SCAN tests, work functions were 0.2 eV too low on average and up to 0.7 (37 faces of 16 crystals), and five elements' mean surface energies within 21% of measurement; compounds' are untested."}, "notes": ["The surface stress is rough: in our test on one face of a metal, it went from 0.8 to 1.9 N/m with the mesh and the thickness.", "The cut parts a slightly buckled plane of atoms, and a face that ends in the whole plane can have very different values.", "The cut breaks 14.1 Au–Sn (2.75 to 2.85 Å), 4.7 Sn–Sn (2.91 Å) and 2.3 Au–Au (3.31 Å) bonds per nm², for the two new faces together.", "The slab is bare and stoichiometric. A learned potential (PET-OMat) chose its cut and starting positions, from which r²SCAN relaxed it. A reconstruction may have been missed, and no other thickness was tried.", "The values leave out spin–orbit coupling.", "The remaining notes are on the crystal's structure and ground state.", "r²SCAN puts grey tin, the reference for Sn, about 0.1 eV per atom too far below white tin, the metal (against the real difference in Mehl et al., arXiv:2010.07168). So a metal's formation energy can be about 0.1 eV too high for each Sn atom, as our fit to measured intermetallics also finds, with a wide scatter. That changes its energy above the hull only where elemental Sn is a competing phase."], "caution": "Some of these results are doubtful; see the notes after them.", "structure": {"cell": {"a": 6.95, "b": 7.069, "c": 12.042}, "sites": [["Au", "8c", 0.0105, 0.1179, 0.1188], ["Sn", "8c", 0.1283, 0.0179, 0.6732], ["Sn", "8c", 0.1452, 0.259, 0.412]], "relaxed_in": "r²SCAN", "starting_structure": "a measured one from the Crystallography Open Database", "slab": {"atoms": 48, "thickness_A": 13.9, "surface_cell": {"a": 7.07, "b": 12.04, "gamma": 90.0}}}, "values": {"surface_energy_J_per_m2": 0.81, "work_function_eV": 4.36, "tensile_surface_stress_averaged_over_directions_N_per_m": 1.1, "outer_atoms_move_out_from_slab_middle_A": {"Au": -1.46}}, "ground_state": {"method": "r²SCAN", "program": "dft", "energy_above_hull_meV_per_atom": 8, "magnetic_order": "none"}, "notes_on_the_results": {"notes": ["Relaxing forms new Au–Sn bonds of 2.96 Å in place of severed ones.", "It moves Au atoms by up to 2.0 Å, so the values are of a face that has rearranged, and may no longer end as it was cut.", "Another cut of this face gives 0.65 J/m²."]}, "run_times": {"this_property": ["The learned potential PET-OMat, first guess at the structure, which DFT may not use (24 atoms): 9 s on 4 vCPUs (AMD EPYC).", "The learned potential PET-OMat, screening and relaxations of candidate slabs, 3 runs (at most 112 atoms): from 2.6 min (1 face) to 10 min (12 faces) on 16 vCPUs (AMD EPYC), summing to 16 min.", "r²SCAN relaxation in a fixed cell, 6 runs (cell with vacuum): from 51 s (24 atoms, 36 k-points, 7 steps) to 3.1 min (48 atoms, 18 k-points, 7 steps) on 16 vCPUs (AMD EPYC), summing to 12 min.", "r²SCAN single point, 9 runs: from 39 s (24 atoms, 64 k-points, cell with vacuum) to 2.7 min (48 atoms, 40 k-points, cell with vacuum) on 16 vCPUs (AMD EPYC), summing to 12 min.", "Together these used 11 vCPU-hours.", "These runs were for 6 cuts of its faces together."]}}